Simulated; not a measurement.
{"formula": "ThB12H12", "space_group": "Cc", "property": "electric field gradients and quadrupole couplings", "method": {"name": "r²SCAN", "program": "dft", "known_error": "In our tests on 74 crystals, none a known magnet or with a U, 83 quadrupole couplings lay typically 10% from the measured ones, but small ones can be far off, and in four salts with nearly degenerate d orbitals Fe's Mössbauer splittings were mostly 1.6 to 3 times too large."}, "notes": ["The gradients are for atoms at rest. Vzz is the tensor's principal value of largest size. A coupling is the size of eQVzz/h, for the isotope's tabulated quadrupole moment Q (Stone, IAEA, INDC(NDS)-0833, 2021). A site's number counts its element's sites in the structure's order.", "Spin–orbit coupling is left out, which can move the gradients at and beside Th. In our tests it moved some heavy elements' by next to nothing, and Bi's in Bi₂Se₃ by over half.", "We haven't compared a gradient at Th with measurement, so the known error doesn't cover it.", "The gradients are those of the magnetic state, whose order, uneven filling of the orbitals or slight distortion can give a site a gradient or an asymmetry that the structure's symmetry forbids. Where it makes a site's atoms differ, the largest is given. An NQR line leaves out the hyperfine field of that order, which would split it.", "Our tests had no ²H.", "The remaining notes are on the crystal's structure and ground state.", "r²SCAN can choose the wrong magnetic order, or give one to a crystal that really has none."], "caution": "The crystal's structure or ground state is in some doubt; see the notes after the results.", "structure": {"cell": {"a": 7.588, "b": 11.779, "c": 11.042, "beta": 92.76}, "sites": [["Th", "4a", 0, 0.1583, 0], ["B", "4a", 0.0025, 0.2559, 0.2467], ["B", "4a", 0.0907, 0.0885, 0.4881], ["B", "4a", 0.1039, 0.0354, 0.3399], ["B", "4a", 0.1455, 0.234, 0.4891], ["B", "4a", 0.1702, 0.1491, 0.248], ["B", "4a", 0.1971, 0.2717, 0.34], ["B", "4a", 0.2625, 0.1379, 0.3977], ["B", "4a", 0.3314, 0.2917, 0.8399], ["B", "4a", 0.3953, 0.4283, 0.8956], ["B", "4a", 0.4211, 0.3062, 0.9887], ["B", "4a", 0.444, 0.3885, 0.7464], ["B", "4a", 0.488, 0.1903, 0.8963], ["H", "4a", 0.1223, 0.0304, 0.5761], ["H", "4a", 0.145, 0.061, 0.8184], ["H", "4a", 0.1784, 0.2688, 0.8158], ["H", "4a", 0.2125, 0.2751, 0.5793], ["H", "4a", 0.2572, 0.134, 0.1605], ["H", "4a", 0.2873, 0.4988, 0.9198], ["H", "4a", 0.3058, 0.3416, 0.3131], ["H", "4a", 0.3364, 0.295, 0.0757], ["H", "4a", 0.3646, 0.4361, 0.6602], ["H", "4a", 0.4157, 0.1163, 0.4215], ["H", "4a", 0.4534, 0.0943, 0.9168], ["H", "4a", 0.485, 0.1841, 0.6573]], "relaxed_in": "r²SCAN", "starting_structure": "a guess, made by putting other elements into another crystal's structure, and relaxing or resizing it with learned potentials"}, "values": {"sites": {"Th": {"Vzz_1e21_V_per_m2": 19.0, "asymmetry": 0.68, "isotope": "229Th", "quadrupole_coupling_size_MHz": 1431, "highest_NQR_line_MHz": 399}, "B1": {"Vzz_1e21_V_per_m2": -0.56, "asymmetry": 0.17, "Vzz_axis": "towards a neighbouring H", "isotope": "11B", "quadrupole_coupling_size_MHz": 0.553, "highest_NQR_line_MHz": 0.278}, "B2": {"Vzz_1e21_V_per_m2": -0.51, "asymmetry": 0.04, "Vzz_axis": "towards a neighbouring H", "isotope": "11B", "quadrupole_coupling_size_MHz": 0.499, "highest_NQR_line_MHz": 0.25}, "B3": {"Vzz_1e21_V_per_m2": -0.65, "asymmetry": 0.49, "Vzz_axis": "towards a neighbouring H", "isotope": "11B", "quadrupole_coupling_size_MHz": 0.636, "highest_NQR_line_MHz": 0.331}, "B4": {"Vzz_1e21_V_per_m2": -0.61, "asymmetry": 0.14, "Vzz_axis": "towards a neighbouring H", "isotope": "11B", "quadrupole_coupling_size_MHz": 0.596, "highest_NQR_line_MHz": 0.299}, "B5": {"Vzz_1e21_V_per_m2": -0.63, "asymmetry": 0.1, "Vzz_axis": "towards a neighbouring H", "isotope": "11B", "quadrupole_coupling_size_MHz": 0.621, "highest_NQR_line_MHz": 0.311}, "B6": {"Vzz_1e21_V_per_m2": -0.43, "asymmetry": 0.28, "Vzz_axis": "towards a neighbouring H", "isotope": "11B", "quadrupole_coupling_size_MHz": 0.424, "highest_NQR_line_MHz": 0.215}, "B7": {"Vzz_1e21_V_per_m2": -0.79, "asymmetry": 0.32, "Vzz_axis": "towards a neighbouring H", "isotope": "11B", "quadrupole_coupling_size_MHz": 0.774, "highest_NQR_line_MHz": 0.394}, "B8": {"Vzz_1e21_V_per_m2": -0.65, "asymmetry": 0.33, "Vzz_axis": "towards a neighbouring H", "isotope": "11B", "quadrupole_coupling_size_MHz": 0.636, "highest_NQR_line_MHz": 0.323}, "B9": {"Vzz_1e21_V_per_m2": -0.79, "asymmetry": 0.25, "Vzz_axis": "towards a neighbouring H", "isotope": "11B", "quadrupole_coupling_size_MHz": 0.774, "highest_NQR_line_MHz": 0.391}, "B10": {"Vzz_1e21_V_per_m2": -1.07, "asymmetry": 0.08, "Vzz_axis": "towards a neighbouring H", "isotope": "11B", "quadrupole_coupling_size_MHz": 1.05, "highest_NQR_line_MHz": 0.523}, "B11": {"Vzz_1e21_V_per_m2": -0.45, "asymmetry": 0.34, "Vzz_axis": "at 15° to the line to its nearest atom, an H", "isotope": "11B", "quadrupole_coupling_size_MHz": 0.44, "highest_NQR_line_MHz": 0.224}, "B12": {"Vzz_1e21_V_per_m2": -1.26, "asymmetry": 0.07, "Vzz_axis": "towards a neighbouring H", "isotope": "11B", "quadrupole_coupling_size_MHz": 1.24, "highest_NQR_line_MHz": 0.62}, "H1": {"Vzz_1e21_V_per_m2": 1.9, "asymmetry": 0.15, "isotope": "2H", "quadrupole_coupling_size_MHz": 0.131, "highest_NQR_line_MHz": 0.103}, "H2": {"Vzz_1e21_V_per_m2": 1.9, "asymmetry": 0.14, "isotope": "2H", "quadrupole_coupling_size_MHz": 0.131, "highest_NQR_line_MHz": 0.103}, "H3": {"Vzz_1e21_V_per_m2": 1.92, "asymmetry": 0.07, "isotope": "2H", "quadrupole_coupling_size_MHz": 0.132, "highest_NQR_line_MHz": 0.102}, "H4": {"Vzz_1e21_V_per_m2": 1.93, "asymmetry": 0.15, "isotope": "2H", "quadrupole_coupling_size_MHz": 0.133, "highest_NQR_line_MHz": 0.105}, "H5": {"Vzz_1e21_V_per_m2": 1.77, "asymmetry": 0.14, "isotope": "2H", "quadrupole_coupling_size_MHz": 0.123, "highest_NQR_line_MHz": 0.096}, "H6": {"Vzz_1e21_V_per_m2": 1.8, "asymmetry": 0.12, "isotope": "2H", "quadrupole_coupling_size_MHz": 0.124, "highest_NQR_line_MHz": 0.097}, "H7": {"Vzz_1e21_V_per_m2": 1.77, "asymmetry": 0.17, "isotope": "2H", "quadrupole_coupling_size_MHz": 0.123, "highest_NQR_line_MHz": 0.097}, "H8": {"Vzz_1e21_V_per_m2": 2.02, "asymmetry": 0.03, "isotope": "2H", "quadrupole_coupling_size_MHz": 0.14, "highest_NQR_line_MHz": 0.106}, "H9": {"Vzz_1e21_V_per_m2": 1.46, "asymmetry": 0.26, "isotope": "2H", "quadrupole_coupling_size_MHz": 0.101, "highest_NQR_line_MHz": 0.082}, "H10": {"Vzz_1e21_V_per_m2": 1.84, "asymmetry": 0.07, "isotope": "2H", "quadrupole_coupling_size_MHz": 0.127, "highest_NQR_line_MHz": 0.097}, "H11": {"Vzz_1e21_V_per_m2": 2.05, "asymmetry": 0.0, "isotope": "2H", "quadrupole_coupling_size_MHz": 0.142, "highest_NQR_line_MHz": 0.106}, "H12": {"Vzz_1e21_V_per_m2": 1.76, "asymmetry": 0.17, "isotope": "2H", "quadrupole_coupling_size_MHz": 0.121, "highest_NQR_line_MHz": 0.096}}}, "ground_state": {"method": "r²SCAN", "program": "dft", "energy_above_hull_meV_per_atom": 16, "magnetic_order": "antiferromagnetic"}, "notes_on_the_results": {"notes": ["By Löwdin's projections, B10's p orbital along the axis of Vzz holds 0.96 electrons, and the two across it 0.73 each on average; B12's p orbital along the axis of Vzz holds 0.98 electrons, and the two across it 0.71 each on average; B7's p orbital along the axis of Vzz holds 0.94 electrons, and the two across it 0.74 each on average. These counts move charge from anions to cations, so they compare only between sites with like neighbours, and to about 0.03 electron. In our tests such counts followed large changes of a gradient, but not always those of about 10%.", "The remaining notes are on the crystal's structure and ground state.", "The crystal's relaxation began in space group P31c with 50 atoms in the primitive cell, and didn't keep that symmetry.", "Against the structure on which the magnetic orders were first compared, the lowest one's relaxation strains the crystal by up to 6.1% and shifts atoms by up to 0.34 Å.", "In r²SCAN, a gap as narrow as this crystal's is often half the real one, or less."]}, "run_times": {"this_property": ["r²SCAN single point with electric field gradients (100 atoms, 40 k-points, spin-polarised): 5.0 min on 16 vCPUs (Intel Xeon).", "r²SCAN single point (100 atoms, 40 k-points, spin-polarised): 7.4 min on 16 vCPUs (Intel Xeon).", "Together these used 3.3 vCPU-hours."]}}